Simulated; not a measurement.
{"formula": "SrAg2NpBr8", "space_group": "P-1", "property": "electric field gradients and quadrupole couplings", "method": {"name": "r²SCAN+U (U = 1 eV on Np)", "program": "dft", "known_error": "In our tests on 74 crystals, none a known magnet or with a U, 83 quadrupole couplings lay typically 10% from the measured ones, but small ones can be far off, and in four salts with nearly degenerate d orbitals Fe's Mössbauer splittings were mostly 1.6 to 3 times too large."}, "notes": ["The gradients are for atoms at rest. Vzz is the tensor's principal value of largest size. A coupling is the size of eQVzz/h, for the isotope's tabulated quadrupole moment Q (Stone, IAEA, INDC(NDS)-0833, 2021). A site's number counts its element's sites in the structure's order.", "Spin–orbit coupling is left out, which can move the gradients at and beside Np. In our tests it moved some heavy elements' by next to nothing, and Bi's in Bi₂Se₃ by over half.", "The gradients are those of the magnetic state, whose order, uneven filling of the orbitals or slight distortion can give a site a gradient or an asymmetry that the structure's symmetry forbids. Where it makes a site's atoms differ, the largest is given. An NQR line leaves out the hyperfine field of that order, which would split it.", "The remaining notes are on the crystal's structure and ground state.", "The ground state's moments on neptunium are the spins alone, without the orbital moments that spin–orbit coupling brings. The real moments on neptunium, and their order, may be quite different, or they may vanish.", "r²SCAN+U can choose the wrong magnetic order, or give one to a crystal that really has none."], "caution": "Some of these results are doubtful; see the notes after them.", "structure": {"cell": {"a": 6.923, "b": 7.122, "c": 8.938, "alpha": 71.75, "beta": 89.33, "gamma": 78.31}, "sites": [["Ag", "2i", 0.4898, 0.3209, 0.1874], ["Sr", "1a", 0, 0, 0], ["Np", "1b", 0, 0, 0.5], ["Br", "2i", 0.0898, 0.2608, 0.2075], ["Br", "2i", 0.1262, 0.2225, 0.6699], ["Br", "2i", 0.372, 0.7632, 0.5217], ["Br", "2i", 0.4104, 0.7431, 0.0799]], "relaxed_in": "r²SCAN+U (U = 1 eV on Np)", "starting_structure": "a calculated one from the Alexandria database"}, "values": {"sites": {"Ag": {"Vzz_1e21_V_per_m2": -7.01, "asymmetry": 0.64}, "Sr": {"Vzz_1e21_V_per_m2": 4.77, "asymmetry": 0.78, "isotope": "87Sr", "quadrupole_coupling_size_MHz": 35.2, "highest_NQR_line_MHz": 5.56}, "Np": {"Vzz_1e21_V_per_m2": null}, "Br1": {"Vzz_1e21_V_per_m2": 9.64, "asymmetry": 0.97, "Vzz_axis": "at 19° to its shortest bond (to Np)", "isotope": "79Br", "quadrupole_coupling_size_MHz": 72.0, "highest_NQR_line_MHz": 41.2}, "Br2": {"Vzz_1e21_V_per_m2": 10.4, "asymmetry": 0.96, "Vzz_axis": "towards a neighbouring Np", "isotope": "79Br", "quadrupole_coupling_size_MHz": 77.9, "highest_NQR_line_MHz": 44.5}, "Br3": {"Vzz_1e21_V_per_m2": -14.8, "asymmetry": 0.74, "Vzz_axis": "at 89° to its shortest bond (to Ag)", "isotope": "79Br", "quadrupole_coupling_size_MHz": 110, "highest_NQR_line_MHz": 60.0}, "Br4": {"Vzz_1e21_V_per_m2": -11.5, "asymmetry": 0.77, "Vzz_axis": "at 87° to its shortest bond (to Ag)", "isotope": "79Br", "quadrupole_coupling_size_MHz": 85.5, "highest_NQR_line_MHz": 46.8}}}, "ground_state": {"method": "r²SCAN+U", "program": "dft", "energy_above_hull_meV_per_atom": 28, "magnetic_order": "antiferromagnetic", "kind_of_order_is_decided_in_this_method": false}, "notes_on_the_results": {"notes": ["In 10²¹ V/m², Vzz comes out as +13.1 (asymmetry 0.60) at Np. That isn't given as a value, since the f shell may be partly filled, and this calculation can't be relied on for which of its orbitals are filled.", "By Löwdin's projections, Br2's p orbital along the axis of Vzz holds 1.69 electrons, and the two across it 1.81 each on average; Br3's p orbital along the axis of Vzz holds 1.86 electrons, and the two across it 1.73 each on average; Br4's p orbital along the axis of Vzz holds 1.90 electrons, and the two across it 1.82 each on average. These counts move charge from anions to cations, so they compare only between sites with like neighbours, and to about 0.03 electron. In our tests an imbalance of under 0.2 electron followed the gradient poorly.", "Where the asymmetry is near 1, Vzz's sign and axis say little.", "The remaining notes are on the crystal's structure and ground state.", "The magnetic order is undecided, since the lowest states are too close to rank with confidence.", "The electrons with a U may settle in several states, and this is the lowest that a search found in this cell."]}, "run_times": {"this_property": ["r²SCAN+U single point with electric field gradients (24 atoms, 60 k-points, spin-polarised): 35 s on 16 vCPUs (AMD EPYC).", "r²SCAN+U single point (24 atoms, 60 k-points, spin-polarised): 2.5 min on 16 vCPUs (Intel Xeon).", "Together these used 49 vCPU-minutes."]}}